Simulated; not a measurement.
{"formula": "Mg3Ag12In", "space_group": "P4/mmm", "property": "orbital make-up of the electronic states", "method": {"name": "r²SCAN, with Löwdin's projections of the states", "program": "our DFT code", "known_error": "In our tests on 61 crystals, our DFT code and VASP agreed within 0.05 eV on a centre and 1 point on a share nine times in ten, but another choice of orbitals often changes a share by 10 to 60% of itself, and typically moves a centre by 0.1 eV, or by 0.3 for an early metal's d and 0.7 for a metal's p."}, "notes": ["Our DFT code projects the states on free atoms' orbitals, made orthogonal by Löwdin's method, and our own script averages over energy, so counts and shares are approximate.", "A shell's centre is the mean energy of the middle 80% of its filled states, over all its element's atoms, and its marks are the means around their 10% and 90% points. Its count includes its share of the bonds, so a formally empty shell has one too.", "Energies are from the Fermi level, and states are counted down to −12 eV, or −17 for In 5s and In 5p. A shell may have gaps between its marks, so its centre is a mean and needn't be a level. Weight in a distant band can pull a mark far out, and the centre too.", "Densities of states are of both spins, and are converged to about 5%, except beside narrow peaks and in dips. Those at the Fermi level are averaged over about 0.1 eV, so beside a steep edge they take in its tail.", "These states are calculated without spin–orbit coupling, which would split In 5p."], "caution": "Some of these results are doubtful; see the notes after them.", "structure": {"cell": {"a": 4.149, "c": 16.447}, "sites": [["Mg", "1a", 0, 0, 0], ["Mg", "2g", 0, 0, 0.247], ["Ag", "1c", 0.5, 0.5, 0], ["Ag", "1d", 0.5, 0.5, 0.5], ["Ag", "2h", 0.5, 0.5, 0.2473], ["Ag", "4i", 0, 0.5, 0.1233], ["Ag", "4i", 0, 0.5, 0.3711], ["In", "1b", 0, 0, 0.5]], "relaxed_in": "r²SCAN", "starting_structure": "a calculated one from the Alexandria database"}, "values": {"filled_shells": {"Ag 4d": {"electrons_per_atom": 9.9, "centre_eV": -5.11, "lower_mark_eV": -6.2, "upper_mark_eV": -3.9}, "In 5s": {"electrons_per_atom": 1.5, "centre_eV": -5.9, "lower_mark_eV": -8.5, "upper_mark_eV": -1.4}, "In 5p": {"electrons_per_atom": 2.7, "centre_eV": -3.26, "lower_mark_eV": -6.5, "upper_mark_eV": -0.5}}, "states_at_the_fermi_level_per_eV_per_atom": 0.27, "mean_states_per_eV_per_atom_in_ranges_from_the_fermi_level": {"−1.5 to 0 eV": 0.27, "−0.3 to 0 eV": 0.25, "0 to 0.3 eV": 0.28, "0 to 1.5 eV": 0.26}, "shares_at_the_fermi_level_percent": {"In 5p": 13, "Ag 4d": 10, "In 5s": 2, "the rest": 74}, "states_at_the_fermi_level_per_eV_per_atom_of_its_element": {"Ag 4d": 0.038, "In 5s": 0.099, "In 5p": 0.55}}, "ground_state": {"method": "r²SCAN", "program": "our DFT code", "energy_above_hull_meV_per_atom": 5, "magnetic_order": "none"}, "notes_on_the_results": {"notes": ["Within 1.5 eV of the Fermi level the density of states, per eV and atom and averaged over about 0.1 eV, is highest (0.32) at −0.80 eV. Within 1.5 eV of the Fermi level it is lowest (0.18) at the lower end of that range.", "The rest of the states lies in shells that aren't named, such as most elements' outer s, or in no orbital, as between the atoms. At the Fermi level it is so large that the named shells are a poor description. Most metals' empty p shells aren't projected on, so their neighbours' counts and shares take in part of that weight."]}, "run_times": {"this_property": ["Our DFT code, r²SCAN single point with density of states (16 atoms, 243 k-points, 1,024-point k-mesh for the density of states): 64 s on 16 vCPUs (Intel Xeon)."]}}